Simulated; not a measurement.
{"formula": "SrCaMgSbP", "space_group": "Cmc2_1", "property": "band gap", "method": {"name": "HSE06, without phonons or spin–orbit coupling, but for the values that name the coupling", "program": "dft", "known_error": "In our tests on 150 semiconductors to which it gave 1 to 4 eV, HSE06 missed the measured gap by 0.3 eV on average, and was up to about 1 eV too narrow in ionic ones."}, "notes": ["The change that spin–orbit coupling makes to the gap is from HSE06 made self-consistent with it.", "In our tests on 16 gaps under 4 eV, HSE06 with the coupling was 0.2 eV narrower than measured on average, and it can be 1 eV narrower in an ionic crystal.", "Coordinates of k are in the reciprocal axes of the conventional cell."], "values": {"band_gap_eV": 1.48, "gap_type": "indirect", "valence_top_at": "Γ", "conduction_bottom_at": "zone-boundary point k = (0, 1, 0)", "least_direct_gap_eV": 1.64, "least_direct_gap_at": "zone-boundary point k = (0, 1, 0)", "band_gap_with_spin_orbit_eV": 1.4, "least_direct_gap_with_spin_orbit_eV": 1.52}, "structure": {"cell": {"a": 4.42, "b": 16.774, "c": 7.64}, "sites": [["Sr", "4a", 0, 0.2158, 0], ["Ca", "4a", 0, 0.0372, 0.3718], ["Mg", "4a", 0, 0.4034, 0.2028], ["Sb", "4a", 0, 0.4323, 0.5782], ["P", "4a", 0, 0.1656, 0.6154]], "relaxed_in": "r²SCAN+rVV10", "starting_structure": "a calculated one from the Open Quantum Materials Database"}, "ground_state": {"method": "r²SCAN+rVV10", "program": "dft", "energy_above_hull_meV_per_atom": 15, "band_gap_eV": 1.2, "band_gap_with_spin_orbit_eV": 1.14, "magnetic_order": "none"}, "run_times": {"this_property": ["HSE06 single point with band energies (10 atoms, 48 k-points, bands at 1 k-point): 27 s on 16 vCPUs (AMD EPYC).", "HSE06 single point (10 atoms, 36 k-points): 16 s on 16 vCPUs (AMD EPYC).", "HSE06+SOC single point (10 atoms, 36 k-points): 91 s on 16 vCPUs (AMD EPYC).", "Together these used 36 vCPU-minutes."]}}